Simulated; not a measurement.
{"formula": "HfCrMn", "space_group": "Imma", "property": "optical response and colour of a metal", "method": {"name": "r²SCAN", "program": "dft", "known_error": "In our tests on 21 metals, its reflectance near 633 nm missed the measured one by 4 percentage points in the median, but by 19 to 28 in copper, TiN and AuAl₂, and in an earlier test by 38 in VN."}, "notes": ["The spectrum is that of independent particles, without local fields or spin–orbit coupling. The free electrons' damping isn't calculated, but taken as 0.1 eV. The transitions between bands are smeared by 0.1 eV, and their lifetimes, which would smooth peaks and dips, are left out.", "A reflectance is a flat surface's at normal incidence, and the colour is that of its mirror reflection in daylight. They and ε are means over polarisations. The film is free-standing and has that mean ε, and the sunlight is AM1.5G. The sphere is far smaller than the wavelength, and a value for a range is a mean over photon energy.", "These are the figures of the magnetic order that is given, and can change much with that order. The plasma energy and colour can be far off if the moments are false.", "The lowest plasmon is taken as the first energy at which ε₁ rises through zero with an ε₂ under 2, or under 5 if that zero is sharp. The strongest peak of energy loss can lie far higher. Over 8 eV ε₁ often grazes zero, so the plasmon can be many eV wide, and another zero could have counted. Its energy hasn't been tested against measurement.", "The remaining notes are on the crystal's structure and ground state.", "r²SCAN puts the magnetic metals Cr, Fe and Co too low in energy beside many of their compounds, so one that has been made can seem unstable, most of all where that element is among its competing phases.", "r²SCAN can give a metal moments that are too large, or that the real one lacks, and can choose the wrong order.", "r²SCAN's large moments on Cr made several metals' volumes over 5% too large in our tests."], "values": {"unscreened_plasma_energy_of_free_electrons_eV": 3.36, "least_unscreened_plasma_energy_over_polarisations_eV": 3.03, "polarisation_of_plasmon_and_onset": "along b", "lowest_plasmon_eV": 8.78, "interband_onset_eV": null, "reflectance_percent": {"450 nm": 54, "550 nm": 54, "633 nm": 54, "650 nm": 54}, "permittivity_at_633_nm": {"ε1": 2.3, "ε2": 23}, "interband_ε2": {"0.5 eV": 33, "0.75 eV": 38, "1 eV": 46, "1.25 eV": 38, "1.5 eV": 30, "2 eV": 22, "3 eV": 16, "5 eV": 8.8}, "colour_CIELAB": {"L*": 78, "a*": 0, "b*": 0, "C*": 0}, "sunlight_absorbed_by_an_opaque_piece_percent": 42, "daylight_through_a_10_nm_film_percent": 20, "width_of_hyperbolic_range_eV": 0.0, "absorption_of_a_small_sphere_in_water_um2_per_um3": {"400 to 700 nm": 13, "700 to 1350 nm": 4.2}, "mean_interband_ε2_from_800_to_2500_nm": 38}, "structure": {"cell": {"a": 5.276, "b": 5.169, "c": 6.977}, "sites": [["Hf", "4e", 0, 0.25, 0.6254], ["Cr", "4c", 0.25, 0.25, 0.25], ["Mn", "4a", 0, 0, 0]], "relaxed_in": "r²SCAN", "starting_structure": "a calculated one from the Open Quantum Materials Database"}, "ground_state": {"method": "r²SCAN", "program": "dft", "energy_above_hull_meV_per_atom": 38, "magnetic_order": "ferrimagnetic"}, "notes_on_the_results": {"notes": ["The free electrons' plasma energy is 3.36 eV (3.1 along a, 3.8 along b and 3.0 along c). The plasmon is given for light polarised along b, where the crystal conducts best. That polarisation's ε₁ first rises through zero at 0.55 eV, but with an ε₂ of 48 that is too damped to count as a plasmon. The lowest zero that is sharp, or has little loss, is the plasmon at 8.78 eV.", "Up to 8 eV, the mean ε₂ of the transitions between bands has a local peak of 46 at 1.0 eV. For light polarised along b, the ε₂ of the transitions between bands is already over 1 at 0.3 eV, the lowest energy that is looked at, so no onset is given. A clear window, in which it stays under 1 just above the plasmon, is looked for only where the plasmon lies under 5 eV.", "At 633 nm, depending on the polarisation, it reflects 49% along a, 57% along b and 56% along c, a contrast of 7 points by the unrounded values.", "The absorption of a small sphere of it in water has no strong, clear peak between 0.5 and 5 eV, but rises to 60 μm² per μm³ by 5 eV. The sphere's plasmon needs ε₁ near −3.5 and a small ε₂.", "From 1.15 eV to 1.39 eV, ε₁ is negative for one polarisation and positive for another, and that is the widest of several such stretches. But to count as hyperbolic it has to be larger in size than ε₂ in both, and no such range is 0.05 eV wide. Within that stretch it comes nearest at 1.24 eV, where ε is 3.2 + 37i along a, −1.8 + 37i along b and 8.6 + 43i along c."]}, "run_times": {"this_property": ["r²SCAN single point with independent-particle optics (6 atoms, 10×10×10 k-mesh, 117 bands, k·p interpolation between the k-points, spin-polarised): 90 s on 16 vCPUs (AMD EPYC)."]}}